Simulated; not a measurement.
{"formula": "MgTiCu4Al2", "space_group": "P4/mmm", "property": "orbital make-up of the electronic states", "method": {"name": "r²SCAN, with Löwdin's projections of the states", "program": "our DFT code", "known_error": "In our tests on 61 crystals, our DFT code and VASP agreed within 0.05 eV on a centre and 1 point on a share nine times in ten, but another choice of orbitals often changes a share by 10 to 60% of itself, and typically moves a centre by 0.1 eV, or by 0.3 for an early metal's d and 0.7 for a metal's p."}, "notes": ["Our DFT code projects the states on free atoms' orbitals, made orthogonal by Löwdin's method, and our own script averages over energy, so counts and shares are approximate.", "A shell's centre is the mean energy of the middle 80% of its filled states, over all its element's atoms, and its marks are the means around their 10% and 90% points. Its count includes its share of the bonds, so a formally empty shell has one too.", "Energies are from the Fermi level, and states are counted down to −12 eV, or −17 for Ti 3d and Al 3p. A shell may have gaps between its marks, so its centre is a mean and needn't be a level. Weight in a distant band can pull a mark far out, and the centre too.", "Densities of states are of both spins, and are converged to about 5%, except beside narrow peaks and in dips. Those at the Fermi level are averaged over about 0.1 eV, so beside a steep edge they take in its tail.", "The rest of the states lies in shells that aren't named, such as most elements' outer s, or in no orbital, as between the atoms. Most metals' empty p shells aren't projected on, so their neighbours' counts and shares take in part of that weight."], "values": {"filled_shells": {"Ti 3d": {"electrons_per_atom": 3.1, "centre_eV": -2.09, "lower_mark_eV": -5.2, "upper_mark_eV": -0.3}, "Cu 3d": {"electrons_per_atom": 9.7, "centre_eV": -3.8, "lower_mark_eV": -4.7, "upper_mark_eV": -2.9}, "Al 3p": {"electrons_per_atom": 3.1, "centre_eV": -3.47, "lower_mark_eV": -6.6, "upper_mark_eV": -0.8}}, "states_at_the_fermi_level_per_eV_per_atom": 0.26, "mean_states_per_eV_per_atom_in_ranges_from_the_fermi_level": {"−1.5 to 0 eV": 0.39, "−0.3 to 0 eV": 0.3, "0 to 0.3 eV": 0.25, "0 to 1.5 eV": 0.5}, "shares_at_the_fermi_level_percent": {"Ti 3d": 46, "Al 3p": 20, "Cu 3d": 13, "the rest": 21}, "states_at_the_fermi_level_per_eV_per_atom_of_its_element": {"Ti 3d": 0.96, "Cu 3d": 0.066, "Al 3p": 0.21}}, "structure": {"cell": {"a": 4.269, "c": 5.977}, "sites": [["Mg", "1a", 0, 0, 0], ["Ti", "1d", 0.5, 0.5, 0.5], ["Cu", "4i", 0, 0.5, 0.2607], ["Al", "1b", 0, 0, 0.5], ["Al", "1c", 0.5, 0.5, 0]], "relaxed_in": "r²SCAN", "starting_structure": "a calculated one from the Open Quantum Materials Database"}, "ground_state": {"method": "r²SCAN", "program": "our DFT code", "energy_above_hull_meV_per_atom": 28, "magnetic_order": "none"}, "notes_on_the_results": {"notes": ["Within 1.5 eV of the Fermi level the density of states, per eV and atom and averaged over about 0.1 eV, is highest (1.01) at +1.25 eV. Within 1.5 eV of the Fermi level it is lowest (0.25) at +0.20 eV."]}, "run_times": {"this_property": ["Our DFT code, r²SCAN single point with density of states (8 atoms, 384 k-points, 2,475-point k-mesh for the density of states): 39 s on 4 vCPUs (Intel Xeon)."]}}